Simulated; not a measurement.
{"formula": "Ca4Au3Al", "space_group": "Pmm2", "property": "relaxed structure and formation energy", "method": {"name": "r²SCAN", "program": "our DFT code", "known_error": "On alloys and other crystals with few anions or none in our tests, it missed measured formation enthalpies by 0.05 eV per atom and volumes by 1.5% on average. Its competing phases and elements may have used any of our builds. Put on one zero, their energies agreed within 0.13 meV per atom in nine of ten, but about one magnetic run in fifty ended in another state."}, "notes": ["A learned potential took the relaxation's first steps, and DFT finished it. No distortion of lower symmetry was looked for, except any that an order of spins or orbitals brings, so the crystal may be unstable against one.", "The values with spin–orbit coupling rest on a further run, with no atom moved. All the others leave it out. In our tests on six compounds, our DFT code and VASP differed by 0.01 eV per atom on average in the coupling's effect on the formation energy.", "The hull is built from a list of measured and predicted phases of these elements, in the same method. Most of those were relaxed by a learned potential and then loosely by DFT, which in a few left the potential's cell as it was.", "In our tests the cohesive energies of 22 transition metals missed by 0.4 eV per atom on average, and a compound carries its elements' errors in proportion.", "The states at the Fermi level are averaged over about 0.1 eV.", "A label such as Ca1 counts that element's sites, in the structure's order.", "The formation energy is relative to fcc Ca, fcc Au and fcc Al.", "Our list of phases has no other structure of this formula, so none was compared."], "values": {"formation_energy_eV_per_atom": -0.691, "energy_above_hull_meV_per_atom": 58, "cohesive_energy_eV_per_atom": 3.46, "band_gap_eV": 0.0, "states_at_fermi_level_per_eV_per_atom": 0.64, "unenhanced_sommerfeld_coefficient_mJ_per_K2_per_mol_of_atoms": 1.5, "density_g_per_cm3": 6.24, "volume_Å3_per_atom": 25.87, "magnetic_order": "none", "formation_energy_with_spin_orbit_eV_per_atom": -0.703, "band_gap_with_spin_orbit_eV": 0.0, "states_at_fermi_level_with_spin_orbit_per_eV_per_atom": 0.62, "dimensions_of_bonding": 3, "is_polar": true, "nearest_neighbours_Å": {"Au–Al": 2.65, "Au–Au": 2.87, "Ca–Au": 3.04}, "neighbours": {"Ca1": "3 Au (1 at 3.08 and 2 at 3.13 Å), 4 Al at 3.19 Å and 4 Ca at 3.89 Å", "Ca2": "5 Au (1 at 3.04 and 4 at 3.20 Å), 2 Al at 3.15 Å and 4 Ca at 3.84 Å", "Ca3": "7 Au (4 at 3.12, 2 at 3.21 and 1 at 3.35 Å) and 6 Ca (4 at 3.84 and 2 at 3.85 Å)", "Ca4": "6 Au (4 at 3.11 and 2 at 3.17 Å), 1 Al at 3.41 Å and 6 Ca (2 at 3.85 and 4 at 3.89 Å)", "Au1 and Au2": "2 Au at 2.87 Å and 7 Ca at 3.04 to 3.21 Å", "Au3": "2 Al at 2.65 Å (117° apart) and 7 Ca (2 at 3.13, 4 at 3.20 and 1 at 3.35 Å)", "Al": "2 Au at 2.65 Å (117° apart) and 7 Ca (2 at 3.15, 4 at 3.19 and 1 at 3.41 Å)"}, "lowest_mixture_of_other_formulas": [{"formula": "Ca3Au2", "space_group": "R-3", "share_of_atoms": 0.625, "formation_energy_eV_per_atom": -0.747, "structure_is_by_analogy": true}, {"formula": "CaAuAl", "space_group": "Pnma", "share_of_atoms": 0.375, "formation_energy_eV_per_atom": -0.752, "structure_is_from": "the Materials Project"}], "energy_above_that_mixture_meV_per_atom": 58}, "structure": {"cell": {"a": 4.078, "b": 4.502, "c": 11.271}, "sites": [["Ca", "1a", 0, 0, 0], ["Ca", "1b", 0, 0.5, 0.2995], ["Ca", "1c", 0.5, 0, 0.5074], ["Ca", "1d", 0.5, 0.5, 0.7847], ["Au", "1a", 0, 0, 0.7269], ["Au", "1b", 0, 0.5, 0.5689], ["Au", "1c", 0.5, 0, 0.2103], ["Al", "1d", 0.5, 0.5, 0.087]], "relaxed_in": "r²SCAN", "before_relaxation": {"source": "a calculated one from the Alexandria database", "space_group": "Pmm2", "cell": {"a": 4.068, "b": 4.549, "c": 11.347}, "sites": [["Ca", "1a", 0, 0, 0], ["Ca", "1b", 0, 0.5, 0.2971], ["Ca", "1c", 0.5, 0, 0.506], ["Ca", "1d", 0.5, 0.5, 0.7857], ["Au", "1a", 0, 0, 0.7277], ["Au", "1b", 0, 0.5, 0.5665], ["Au", "1c", 0.5, 0, 0.2111], ["Al", "1d", 0.5, 0.5, 0.0841]]}}, "notes_on_the_results": {"notes": ["No lower state came from starting with parallel spins."]}, "run_times": {"relaxation_and_ground_state": ["The learned potential PET-MAD, first guess at the structure, which DFT may not use (8 atoms): 14 s on 4 vCPUs (Intel Xeon).", "Our DFT code, r²SCAN single point, 5 runs (8 atoms): from 17 s (168 k-points, light settings) to 37 s (432 k-points) on 4 vCPUs (AMD EPYC), summing to 2.5 min.", "Our DFT code, r²SCAN relaxation, 2 runs (8 atoms): 11 s (192 k-points, 5 steps) and 20 s (432 k-points, 4 steps) on 16 vCPUs (AMD EPYC).", "Our DFT code, r²SCAN single point with band energies (8 atoms, 240 k-points, bands at 219 k-points): 18 s on 16 vCPUs (AMD EPYC).", "Our DFT code, r²SCAN single point with density of states (8 atoms, 147 k-points, 1,176-point k-mesh for the density of states): 9 s on 16 vCPUs (AMD EPYC).", "Our DFT code, r²SCAN+SOC single point with density of states (8 atoms, 147 k-points, 1,176-point k-mesh for the density of states): 61 s on 16 vCPUs (AMD EPYC).", "Together these used 43 vCPU-minutes."]}}